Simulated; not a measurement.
{"formula": "Na2Ti4O9", "space_group": "C2/m", "property": "relaxed structure and formation energy", "method": {"name": "r²SCAN", "program": "dft", "known_error": "On oxides and halides in our tests, it missed measured formation enthalpies by 0.07 eV per atom and volumes by 1% on average. Its competing phases and elements may have used any of our builds. Put on one zero, their energies agreed within 0.13 meV per atom in nine of ten, but about one magnetic run in fifty ended in another state."}, "notes": ["A learned potential took the relaxation's first steps, and DFT finished it. No distortion of lower symmetry was looked for, except any that an order of spins or orbitals brings, so the crystal may be unstable against one.", "The hull is built from a list of measured and predicted phases of these elements, in the same method. Most of those were relaxed by a learned potential and then loosely by DFT, which in a few left the potential's cell as it was.", "In our tests the cohesive energies of 22 transition metals missed by 0.4 eV per atom on average, and a compound carries its elements' errors in proportion.", "A label such as Na1 counts that element's sites, in the structure's order.", "The formation energy is relative to bcc Na, ω-Ti (lower in r²SCAN than its usual form) and O₂ molecules.", "Our list of phases has no other structure of this formula, so none was compared.", "In a wide-gap oxide of Ti, V, Nb, Ta, Mo or W, the gap in r²SCAN is typically 0 to 15% below the measured edge of absorption, by our tests."], "values": {"formation_energy_eV_per_atom": -3.06, "energy_above_hull_meV_per_atom": 28, "cohesive_energy_eV_per_atom": 6.16, "band_gap_eV": 3.56, "gap_is_direct": false, "least_direct_gap_eV": 3.58, "density_g_per_cm3": 3.43, "volume_Å3_per_atom": 12.29, "magnetic_order": "none", "dimensions_of_bonding": 3, "is_polar": false, "nearest_neighbours_Å": {"Ti–O": 1.7, "Na–O": 2.37}, "neighbours": {"Na1": "4 O (2 at 2.37 and 2 at 2.51 Å) [NaO₄, all to one side, with angles of 78, 95, 103 and 161°; 1 more O at 3.17 Å]", "Na2": "6 O (2 at 2.51, 2 at 2.55 and 2 at 2.86 Å) [1 more O at 3.15 Å]", "Ti1": "6 O (5 at 1.74 to 2.01 and 1 at 2.32 Å) [TiO₆ octahedron, uneven bonds, angles 75 to 108°]", "Ti2 and Ti3": "6 O at 1.76 to 2.25 Å [TiO₆ octahedron, uneven bonds, angles 76 to 108°]", "Ti4": "6 O (1 at 1.70, 4 at 1.95 to 2.13 and 1 at 2.42 Å) [TiO₆ octahedron, uneven bonds, angles 72 to 108°]", "O1": "3 Ti (2 at 1.95 and 1 at 2.01 Å)", "O2": "4 Ti (2 at 1.93, 1 at 2.14 and 1 at 2.32 Å)", "O3": "4 Ti (2 at 1.93, 1 at 2.19 and 1 at 2.25 Å, the nearest two 148° apart)", "O4": "4 Ti (2 at 1.93, 1 at 2.13 and 1 at 2.42 Å)", "O5": "2 Ti at 1.74 and 1.97 Å (172° apart) and 2 Na at 2.86 Å", "O6 and O7": "2 Ti at 1.78 to 1.99 Å (109 to 111° apart) and 2 Na at 2.51 to 2.55 Å", "O8": "2 Ti at 1.76 and 2.13 Å (110° apart) and 2 Na at 2.37 Å", "O9": "1 Ti at 1.70 Å and 2 Na at 2.51 Å"}, "shortest_distances_of_other_pairs_Å": {"Ti–Ti": 3.07, "Na–Na": 3.2, "Na–Ti": 3.31}, "lowest_mixture_of_other_formulas": [{"formula": "Na2Ti6O13", "space_group": "C2/m", "share_of_atoms": 0.6, "formation_energy_eV_per_atom": -3.157, "structure_is_from": "the Materials Project"}, {"formula": "Na4Ti5O12", "space_group": "P-3", "share_of_atoms": 0.4, "formation_energy_eV_per_atom": -2.984, "structure_is_from": "the Materials Project"}], "energy_above_that_mixture_meV_per_atom": 28}, "structure": {"cell": {"a": 17.257, "b": 3.709, "c": 12.065, "beta": 107.21}, "sites": [["Na", "4i", 0.0201, 0, 0.3551], ["Na", "4i", 0.0794, 0, 0.1096], ["Ti", "4i", 0.2546, 0, 0.8347], ["Ti", "4i", 0.3012, 0, 0.6048], ["Ti", "4i", 0.3472, 0, 0.3776], ["Ti", "4i", 0.3896, 0, 0.1371], ["O", "4i", 0.1428, 0, 0.8541], ["O", "4i", 0.186, 0, 0.6381], ["O", "4i", 0.2293, 0, 0.4221], ["O", "4i", 0.2705, 0, 0.2033], ["O", "4i", 0.3244, 0, 0.9729], ["O", "4i", 0.3427, 0, 0.7588], ["O", "4i", 0.3886, 0, 0.5429], ["O", "4i", 0.4307, 0, 0.3218], ["O", "4i", 0.4843, 0, 0.1215]], "relaxed_in": "r²SCAN", "before_relaxation": {"source": "a calculated one from the Materials Cloud three-dimensional crystals database, as copied in the data set Massive Atomic Diversity", "space_group": "C2/m", "cell": {"a": 17.226, "b": 3.709, "c": 12.009, "beta": 107.1}, "sites": [["Na", "4i", 0.0203, 0, 0.3539], ["Na", "4i", 0.08, 0, 0.1066], ["Ti", "4i", 0.2541, 0, 0.8345], ["Ti", "4i", 0.3007, 0, 0.6047], ["Ti", "4i", 0.3466, 0, 0.3773], ["Ti", "4i", 0.3893, 0, 0.1375], ["O", "4i", 0.1426, 0, 0.854], ["O", "4i", 0.186, 0, 0.638], ["O", "4i", 0.2293, 0, 0.4219], ["O", "4i", 0.2704, 0, 0.2035], ["O", "4i", 0.3234, 0, 0.9735], ["O", "4i", 0.3425, 0, 0.7591], ["O", "4i", 0.3882, 0, 0.5426], ["O", "4i", 0.4303, 0, 0.3212], ["O", "4i", 0.4839, 0, 0.1202]]}}, "notes_on_the_results": {"notes": ["Through its 4 O, Na1 shares edges with 2 Na, and corners with 8 Ti. Through its 6 O, Na2 shares faces with 2 Na, edges with 2 Ti, and corners with 6 Ti. Through its 6 O, Ti1 shares edges with 2 Na and 5 Ti, and corners with 3 Ti (Ti–O–Ti 148 to 172°). Through their 6 O, Ti2 and Ti3 each share edges with 6 Ti, and corners with 4 Na and 2 Ti (Ti–O–Ti 147 to 148°). Through its 6 O, Ti4 shares edges with 3 Ti, and corners with 6 Na and 3 Ti (Ti–O–Ti 144 to 172°).", "No moments survive from a start with parallel spins.", "The band gap is indirect, from a point near k = (0.42, 0.14, −0.28) to the zone-boundary point k = (1, 0, 0). The least direct gap lies at a point near k = (0.5, 0, −0.22). Here k is in the reciprocal axes of the conventional cell."]}, "run_times": {"relaxation_and_ground_state": ["The learned potential PET-MAD, first guess at the structure, which DFT may not use (30 atoms): 12 s on 4 vCPUs (Intel Xeon).", "r²SCAN single point, 2 runs (30 atoms): 12 s (36 k-points, spin-polarised) and 15 s (120 k-points) on 16 vCPUs (AMD EPYC).", "r²SCAN relaxation (30 atoms, 36 k-points, 8 steps): 19 s on 16 vCPUs (AMD EPYC).", "r²SCAN single point with band energies, 2 runs (30 atoms, 36 k-points): 14 s (bands at 63 k-points) and 15 s (bands at 39 k-points) on 16 vCPUs (AMD EPYC).", "Together these used 21 vCPU-minutes."]}}